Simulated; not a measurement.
{"formula": "CaCu2S2", "space_group": "P-3m1", "property": "electronic permittivity and Born charges", "method": {"name": "HSE06 perturbation theory, with the ions held, on the structure from r²SCAN", "program": "dft", "known_error": "In our tests of HSE06 on 19 crystals without moments, the electronic permittivity was typically 2% from the measured one, and at worst 35% too low."}, "notes": ["The indices and the reflectance, at normal incidence, hold well below the gap and above the vibrations, and the polarisability is by Clausius and Mossotti's relation. A single permittivity is a mean over directions, and the single index and the reflectance follow from the mean electronic permittivity. The principal indices are listed lowest first, and the birefringence is their spread.", "Tensors have x along a and y in the plane of a and b, and a Born tensor is that of the atom at its site's listed position, with a row for each direction of the field.", "The structure's stability wasn't tested in HSE06.", "The remaining notes are on the crystal's structure and ground state.", "r²SCAN puts Cu's and Ag's filled d levels too high, so such a compound's gap is typically 0.6 to 1.1 eV too narrow, and can close."], "caution": "The crystal's structure or ground state is in some doubt; see the notes after the results.", "structure": {"cell": {"a": 3.894, "c": 6.506}, "sites": [["Ca", "1a", 0, 0, 0], ["Cu", "2d", "1/3", "2/3", 0.3744], ["S", "2d", "1/3", "2/3", 0.7412]], "relaxed_in": "r²SCAN", "starting_structure": "a measured one from the Crystallography Open Database"}, "values": {"electronic_permittivity": 6.42, "refractive_index": 2.53, "principal_refractive_indices": [2.519, 2.519, 2.562], "birefringence": 0.043, "reflectance_below_the_gap": 0.188, "electronic_polarisability_Å3_per_formula_unit": 13.1, "electronic_permittivity_tensor": [[6.34, 0, 0], [0, 6.34, 0], [0, 0, 6.56]], "born_charges_e": [{"site": "Ca", "mean": 2.58, "tensor": [[2.35, 0, 0], [0, 2.35, 0], [0, 0, 3.05]]}, {"site": "Cu", "mean": 0.83, "tensor": [[0.9, 0, 0], [0, 0.9, 0], [0, 0, 0.68]]}, {"site": "S", "mean": -2.12, "tensor": [[-2.08, 0, 0], [0, -2.08, 0], [0, 0, -2.2]]}]}, "ground_state": {"method": "r²SCAN", "program": "dft", "energy_above_hull_meV_per_atom": 17, "magnetic_order": "none"}, "notes_on_the_results": {"notes": ["The remaining notes are on the crystal's structure and ground state.", "Only estimates put some other structures of this formula higher, so one may still be lower. They rest partly on a stored DFT result in the DFT code's r²SCAN+rVV10, shifted by a fit to the scale of the DFT code's r²SCAN, and partly on a structure that a learned potential relaxed, and DFT didn't."]}, "run_times": {"this_property": ["HSE06 single point (5 atoms, 75 k-points): 6 s on 16 vCPUs (Intel Xeon).", "HSE06 DFPT permittivity and Born charges with their ground state (5 atoms, 75 k-points, 600-point k-mesh for the field's response in a reduced basis, 18-point k-mesh for the exact exchange in that response): 4.9 min on 16 vCPUs (AMD EPYC).", "Together these used 80 vCPU-minutes."]}}